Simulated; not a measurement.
{"formula": "Cs2NiF5", "space_group": "P4/mmm", "property": "magnetic ordering temperature, exchange couplings and magnons", "method": {"name": "r²SCAN+U (U = 2.4 eV on Ni) fit to collinear orders' energies, with a classical Monte Carlo", "program": "The DFT code and UppASD 6.0.2", "known_error": "On oxides and fluorides with a U it was mostly too low, and came within a quarter of the measured ordering temperature for 7 of 9 in our first test but only 1 of 11 in a second, where it gave 0.1 to 2 times the measured one, and it was far too high for a ferromagnetic iodide."}, "notes": ["The couplings are from the energies of collinear orders, with the relaxed crystal held. 14 runs were made, in cells of up to 32 atoms. The k-meshes have 16 to 36 points.", "The magnons are from linear spin-wave theory without anisotropy.", "The Curie–Weiss temperature is much rougher than an ordering temperature, and can have the wrong sign where couplings compete.", "A coupling's neighbours are the number of such pairs that an atom of its first site has, on average.", "With the same couplings, quantum spins S would have mean-field and Curie–Weiss temperatures (S + 1)/S times as large as these classical ones.", "With a U the couplings and magnons may still be too strong. Classical spins order too low, which can hide that in the temperature.", "The remaining notes are on the crystal's structure and ground state.", "In our tests on five chlorides and bromides, the gap in r²SCAN with a U was up to 1.5 eV too narrow. We have tested no fluoride, whose gap may be several eV too narrow.", "r²SCAN+U can choose the wrong magnetic order, or give one to a crystal that really has none."], "caution": "Some of these results are doubtful; see the notes after them.", "structure": {"cell": {"a": 6.375, "c": 4.108}, "sites": [["Cs", "2e", 0, 0.5, 0.5], ["Ni", "1a", 0, 0, 0], ["F", "1b", 0, 0, 0.5], ["F", "4j", 0.2015, 0.2015, 0]], "relaxed_in": "r²SCAN+U (U = 2.4 eV on Ni)", "starting_structure": "a calculated one, made by putting other elements into a structure from the Materials Project or the Crystallography Open Database and relaxing it with the learned potential PET-OMat"}, "values": {"neel_temperature_K": null, "mean_field_temperature_K": 253, "curie_weiss_temperature_K": -260, "model_keeps_the_order": true, "magnon_bandwidth_meV": 129, "fastest_magnon_speed_km_per_s": 80, "slowest_magnon_speed_km_per_s": 1.7, "mean_spins_with_what_they_induce_μB": {"Ni": 1.0}, "chief_couplings": [{"pair": "Ni–Ni", "distance_Å": 4.11, "neighbours": 2, "spins": "opposed", "J_meV": -33.1}, {"pair": "Ni–Ni", "distance_Å": 6.37, "neighbours": 4, "spins": "opposed", "J_meV": -0.01}, {"pair": "Ni–Ni", "distance_Å": 8.22, "neighbours": 2, "spins": "parallel", "J_meV": -0.46}]}, "ground_state": {"method": "r²SCAN+U", "program": "dft", "energy_above_hull_meV_per_atom": 0, "magnetic_order": "antiferromagnetic"}, "notes_on_the_results": {"notes": ["They are fitted to E = −Σ J e·e over pairs of unit vectors, so a positive J favours parallel spins. There are 4 couplings, out to 8.2 Å, which take in those of longer bonds. Of the couplings, 1 is too small to tell from none, and taken as none. The fit misses the energies by 0.01 meV per spin, where those energies span 66 meV per spin.", "All of one atom's couplings add up to: Ni +65.3 meV. In such a sum each counts as positive where it favours this order. In the model, parallel spins lie 66 meV per spin above this order, with the structure held.", "In the model this order is stable against every small turn, so no spiral, canting or other order lies lower.", "In a classical Monte Carlo (UppASD) it orders at 11 K, against 253 K in mean field. Its couplings of over a twentieth of the strongest join the spins only into chains. The Monte Carlo's figure then rests on what little holds the order together, and on the shape of the sample that was simulated, so it isn't given as a value. Whether and where the real crystal orders would also depend on quantum fluctuations and on the anisotropy, which is left out."]}, "run_times": {"this_property": ["r²SCAN+U single point, 12 runs (spin-polarised): from 19 s (16 atoms, 3×3×3 k-mesh) to 88 s (32 atoms, 16 k-points) on 4 vCPUs (Intel Xeon), summing to 9.3 min.", "r²SCAN+U single point, 2 runs (32 atoms, 18 k-points, spin-polarised): 16 to 18 s each on 16 vCPUs (Intel Xeon).", "UppASD, classical Heisenberg Monte Carlo temperature scan with the model's ground state and spin waves (2 spins and 8 couplings per cell, supercells of some thousands of spins): 28 s on 16 vCPUs (AMD EPYC).", "Together these used 54 vCPU-minutes."]}}